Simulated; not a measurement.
{"formula": "Na2BeB2O5", "space_group": "C2/c", "property": "Seebeck coefficient against doping and temperature", "of": {"carriers": "holes"}, "method": {"name": "Boltzmann equation at a constant relaxation time, on HSE06's bands with spin–orbit coupling", "program": "The DFT code and BoltzTraP2 26.3.1", "known_error": "In our only tests with gaps over 1 eV in r²SCAN, on three oxides and TiCoSb, whose gaps reach 2.2 eV, it fell short of all 14 measured coefficients, typically by a third. Our tests had bands that were fitted to HSE06's levels at fewer k-points. Our checks add no k-points between the lines that a note describes, so a value can occasionally be off by several times what they show, above all where many bands cross near an edge, as in a supercell."}, "notes": ["Each mass is that of one parabolic band with as many holes and the same conductivity or Seebeck coefficient.", "The values without an axis are for grains of all orientations side by side. In so low a symmetry the axes are the conductivity's principal ones, which are found anew at each doping and temperature.", "While one sign of carrier conducts, the coefficient depends on how the relaxation time changes with energy, and not on its length. The second set of values has scattering in proportion to the density of states, which in doped crystals missed measurements by more, nearly always falling short, and sometimes had the wrong sign.", "Doping only moves the Fermi level in the static crystal's bands, which is crude at 10²¹ per cm³. Phonon drag and polarons are left out, and whether the crystal can be so doped or so heated isn't calculated.", "The remaining notes are on the crystal's structure and ground state.", "The gap in r²SCAN is typically 20 to 30% too narrow, by our tests."], "caution": "Some of these results are doubtful; see the notes after them.", "values": {"net_doping_per_cm3": [1e+18, 1e+19, 1e+20, 1e+21], "seebeck_coefficient_microvolt_per_K": {"300 K": [792, 593, 395, 199], "600 K": [846, 648, 450, 251], "900 K": [878, 680, 481, 282]}, "seebeck_coefficient_with_scattering_by_density_of_states_microvolt_per_K": {"300 K": [772, 574, 376, 185], "600 K": [840, 642, 443, 246], "900 K": [874, 676, 478, 280]}, "seebeck_coefficient_by_axis_microvolt_per_K": {"best conducting": {"300 K": [782, 584, 386, 190], "600 K": [836, 638, 439, 241], "900 K": [866, 667, 469, 270]}, "second": {"300 K": [818, 620, 421, 221], "600 K": [862, 664, 465, 266], "900 K": [894, 696, 497, 298]}, "third": {"300 K": [784, 586, 388, 198], "600 K": [856, 657, 459, 262], "900 K": [889, 691, 492, 294]}}, "conductivity_over_relaxation_time_1e18_per_ohm_m_s": {"300 K": [0.0036, 0.036, 0.36, 3.4], "600 K": [0.0027, 0.027, 0.27, 2.6], "900 K": [0.0022, 0.022, 0.22, 2.1]}, "conductivity_over_relaxation_time_by_axis_1e18_per_ohm_m_s": {"best conducting": {"300 K": [0.0068, 0.068, 0.67, 6.2], "600 K": [0.0047, 0.047, 0.46, 4.4], "900 K": [0.0036, 0.036, 0.36, 3.4]}, "second": {"300 K": [0.0028, 0.028, 0.28, 2.8], "600 K": [0.0024, 0.024, 0.24, 2.4], "900 K": [0.0021, 0.021, 0.21, 2.1]}, "third": {"300 K": [0.0013, 0.013, 0.13, 1.2], "600 K": [0.001, 0.01, 0.1, 0.97], "900 K": [0.00085, 0.0085, 0.085, 0.83]}}, "fermi_level_below_the_valence_band_top_eV": {"300 K": [-0.19, -0.13, -0.07, 0.0], "600 K": [-0.42, -0.3, -0.18, -0.05], "900 K": [-0.67, -0.49, -0.31, -0.12]}, "conductivity_mass_in_electron_masses": {"300 K": [7.7, 7.8, 7.8, 8.3], "600 K": [10, 10, 10, 11], "900 K": [13, 13, 13, 13]}, "seebeck_mass_in_electron_masses": {"300 K": [10, 10, 10, 9.5], "600 K": [7.7, 7.7, 7.7, 7.4], "900 K": [6.5, 6.5, 6.5, 6.4]}, "highest_power_factor_over_relaxation_time_1e10_W_per_m_K2_s": {"300 K": 13, "600 K": 16, "900 K": 17}, "doping_at_that_power_factor_per_cm3": {"300 K": 1e+21, "600 K": 1e+21, "900 K": 1e+21}, "seebeck_coefficient_at_that_power_factor_microvolt_per_K": {"300 K": 199, "600 K": 251, "900 K": 282}, "gap_of_these_bands_eV": 6.76}, "structure": {"cell": {"a": 5.782, "b": 8.143, "c": 8.868, "beta": 100.28}, "sites": [["Na", "8f", 0.0148, 0.1948, 0.0749], ["Be", "4e", 0, 0.7904, 0.25], ["B", "8f", 0.1652, 0.4928, 0.6768], ["O", "4e", 0, 0.4267, 0.25], ["O", "8f", 0.1559, 0.3277, 0.6588], ["O", "8f", 0.1697, 0.0888, 0.8722]], "relaxed_in": "r²SCAN", "starting_structure": "a measured one from the Crystallography Open Database"}, "ground_state": {"method": "r²SCAN", "program": "dft", "energy_above_hull_meV_per_atom": 0, "magnetic_order": "none"}, "notes_on_the_results": {"notes": ["The holes are so heavy that they may hop rather than move in bands, which the calculation assumes.", "HSE06's levels were calculated at every k-point. A rough fit to them, from r²SCAN's bands, served only to choose the first of those k-points.", "The bands have a gap of 6.76 eV, against a gap of 5.62 eV in r²SCAN with spin–orbit coupling.", "Within 0.3 eV of their top, the valence bands have maxima at a point near k = (0.18, 0.11, 0.4) (2 valleys), at the zone-boundary point k = (0, 1, 0) (one valley, 0.16 eV lower), at Γ (one valley, 0.21 eV lower), at a point near k = (0.12, 1, −0.29) (2 valleys, 0.23 eV lower) and further off at other points. Here k is in the reciprocal axes of the conventional cell. Valleys with a barrier of under 15 meV between them count as one. Where two bands cross, the interpolation can make the crossing look like a valley.", "The sums count the calculated bands' states within 1.2 eV of the band edges, with BoltzTraP2's limit on the Fermi function's argument (fd._FD_XMAX) set to 60. For the second set, our script finds the mean squared velocity at each energy in bins of 0.005 meV, on up to eight randomly shifted k-meshes.", "BoltzTraP2 interpolated the bands from 553 k-points that symmetry leaves distinct, and misses further points near the edges by about 1 meV. The crystal's lattice planes lie up to 8.7 Å apart, so each k-point near a band edge was put on a line of 12 across the zone, at right angles to those planes. As a check, the sums were repeated with lines of half as many, and with a Fourier series that is smoother from one line to the next, each time with other random shifts. That changes the given tables of Seebeck coefficients and conductivities by 2% or less, with a coefficient's size taken as at least 86 μV/K and at most 500.", "The highest power factor is sought among the dopings of 10¹⁷ to 10²¹ per cm³ that give the coefficient the carriers' own sign, and leave the Fermi level within 0.5 eV of the gap. At 300, 600 and 900 K it is still rising at one of those limits."]}, "run_times": {"this_property": ["r²SCAN+SOC single point with band energies, 5 runs (20 atoms, 42 k-points): from 10 s (bands at 8 k-points) to 33 s (bands at 102 k-points) on 16 vCPUs (Intel Xeon), summing to 98 s.", "Gaussian-process model of a hybrid's correction to the bands, 3 runs: 1 to 2 s each on 4 vCPUs, summing to 4 s.", "HSE06+SOC single point with band energies, 2 runs (20 atoms, 18 k-points, light settings): 2.3 min (bands at 18 k-points) and 2.3 min (bands at 14 k-points) on 16 vCPUs (Intel Xeon).", "HSE06+SOC single point with band energies, 6 runs (20 atoms, 18 k-points, light settings): from 2.8 min (bands at 5 k-points) to 23 min (bands at 125 k-points) on 16 vCPUs (Intel Xeon), summing to 85 min.", "BoltzTraP2, band interpolation and Boltzmann transport, 3 runs (20 atoms, 12 bands): from 31 s (340 irreducible k-points) to 45 s (553 irreducible k-points) on 4 vCPUs (AMD EPYC), summing to 1.8 min.", "BoltzTraP2, band interpolation and search for valleys (20 atoms, 12 bands, 178 irreducible k-points): 4 s on 4 vCPUs (AMD EPYC).", "Together these used 24 vCPU-hours."]}}